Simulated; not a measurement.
{"formula": "TiNb3O2Cl7", "space_group": "C2/c", "property": "band gap", "method": {"name": "HSE06, without phonons or spin–orbit coupling", "program": "dft", "known_error": "In our tests on seven magnetic oxides of Ti or V, HSE06's gap was 0.9 to 2.2 eV wider than the measured one."}, "notes": ["The least direct gap is taken within one spin.", "HSE06 can hold up moments and open a false gap in a compound that is really a metal, as many with one d electron or a mixed valence are.", "Coordinates of k are in the reciprocal axes of the conventional cell.", "The remaining notes are on the crystal's structure and ground state.", "r²SCAN+U can choose the wrong magnetic order, or give one to a crystal that really has none.", "A U can give moments to a compound with one d electron that really has none, as it does the metal SrVO₃, and VO₂, whose ions really pair."], "caution": "The crystal's structure or ground state is in some doubt; see the notes after the results.", "structure": {"cell": {"a": 12.767, "b": 14.731, "c": 12.809, "beta": 95.14}, "sites": [["Ti", "4a", 0, 0, 0], ["Ti", "4e", 0, 0.1124, 0.25], ["Nb", "8f", 0.1342, 0.2293, 0.6067], ["Nb", "8f", 0.1364, 0.3091, 0.3926], ["Nb", "8f", 0.2055, 0.1303, 0.4396], ["O", "8f", 0.0925, 0.1083, 0.5404], ["O", "8f", 0.0974, 0.1872, 0.3338], ["Cl", "4e", 0, 0.3791, 0.25], ["Cl", "4e", 0, 0.7937, 0.25], ["Cl", "8f", 0.0109, 0.3037, 0.9975], ["Cl", "8f", 0.1091, 0.0135, 0.8509], ["Cl", "8f", 0.1165, 0.1011, 0.1084], ["Cl", "8f", 0.1683, 0.3787, 0.6959], ["Cl", "8f", 0.1694, 0.468, 0.4524], ["Cl", "8f", 0.2486, 0.3355, 0.253]], "relaxed_in": "r²SCAN+U (U = 1.4 eV on Ti)", "starting_structure": "a calculated one from the Materials Project"}, "values": {"band_gap_eV": 1.78, "gap_type": "indirect", "valence_top_at": "Γ", "conduction_bottom_at": "zone-boundary point k = (0, 1, 0)", "least_direct_gap_eV": 1.85, "least_direct_gap_at": "Γ", "sizes_of_the_largest_moments_within_atomic_spheres_μB": {"Ti": 0.71}}, "ground_state": {"method": "r²SCAN+U", "program": "dft", "energy_above_hull_meV_per_atom": 0, "band_gap_eV": 1.06, "magnetic_order": "ferromagnetic", "kind_of_order_is_decided_in_this_method": false}, "notes_on_the_results": {"notes": ["Both edges belong to the majority spin.", "The remaining notes are on the crystal's structure and ground state.", "The magnetic order is undecided, since the lowest states are too close to rank with confidence.", "The gap depends on the order: in r²SCAN+U and on the same k-points, another state, with opposed spins and no net moment, has a gap that is 0.05 eV wider."]}, "run_times": {"this_property": ["HSE06 single point with band energies (52 atoms, 4 k-points, bands at 4 k-points, spin-polarised): 2.2 min on 32 vCPUs (AMD EPYC)."]}}